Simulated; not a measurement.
{"formula": "KRaBiTeO6", "space_group": "P4/nmm", "property": "refractive index and optical absorption", "method": {"name": "r²SCAN with spin–orbit coupling, by independent particles, with the shift that would give HSE06's gap without the coupling, and without excitons, local fields or phonons", "program": "dft", "known_error": "In our tests it missed 15 measured gaps of compounds of Tl, Pb or Bi by 0.4 eV on average, mostly too low, and eight refractive indices were 4% too high."}, "notes": ["Each transition is smeared by 0.1 eV, which limits how well an onset is placed.", "The remaining notes are on the crystal's structure and ground state.", "Nearly all the compounds of Ra from which the hull is built are copies of like elements' compounds, so a missing competing phase is likelier than usual.", "With spin–orbit coupling a gap in r²SCAN is usually too narrow, so it needn't be nearer the real one than the gap without."], "caution": "Some of these results are doubtful; see the notes after them.", "values": {"refractive_index_at_long_wavelengths": 2.14, "electronic_permittivity": 4.58, "refractive_index_at_589_nm": 2.24, "refractive_index_at_589_nm_by_polarisation": {"across c": 2.25, "along c": 2.23}, "birefringence_at_long_wavelengths": 0.016, "birefringence_at_589_nm": 0.021, "abbe_number": null, "onset_of_direct_absorption_at_1_per_μm_eV": 3.55, "onset_above_band_gap_eV": 1.24, "onset_of_direct_absorption_at_10_per_μm_eV": 3.73, "direct_absorption_at_589_nm_per_μm": 0, "efficiency_of_an_ideal_solar_cell_0.5_μm_thick_by_direct_absorption_percent": 0.7}, "structure": {"origin_choice": 2, "cell": {"a": 6.015, "c": 8.588}, "sites": [["K", "2a", 0.75, 0.25, 0], ["Ra", "2b", 0.75, 0.25, 0.5], ["Bi", "2c", 0.25, 0.25, 0.2295], ["Te", "2c", 0.25, 0.25, 0.7509], ["O", "2c", 0.25, 0.25, 0.5234], ["O", "2c", 0.25, 0.25, 0.9756], ["O", "8j", 0.0216, 0.0216, 0.7462]], "relaxed_in": "r²SCAN", "starting_structure": "a guess, made by putting other elements into another crystal's structure, with its cell estimated from like compounds, by learned potentials and a fit to DFT's volumes"}, "ground_state": {"method": "r²SCAN", "program": "dft", "energy_above_hull_meV_per_atom": 0, "magnetic_order": "none"}, "notes_on_the_results": {"notes": ["Every transition is moved up by 0.86 eV, which without the coupling would make the least direct gap 3.77 eV, as in HSE06. The coupling narrows r²SCAN's least direct gap by 0.51 eV, to 2.41 eV, which the shift makes 3.26 eV. It narrows r²SCAN's band gap by 0.22 eV, and the same change turns the 2.53 eV in HSE06 into 2.31 eV.", "The polarisations' onsets lie close together: their spread, from where one reaches 1 per μm to where all do, is 0.02 eV.", "Up to 10 eV, the mean ε₂, smoothed by 0.1 eV, has peaks of 6.3 at 4.1 eV and 3.7 at 6.8 eV.", "The mean index rises by 0.0872 from 656 to 486 nm, for an Abbe number of 14.2, which doesn't count, since with phonons the crystal would absorb some of that light across its indirect gap.", "Sunlight (AM1.5G) offers 8.8 mA/cm² above the band gap of 2.31 eV, of which a film 500 nm thick on a mirror, with no reflection at its front, absorbs 0.4 by direct transitions. With only the radiative loss of a perfect absorber with that gap, a film's efficiency would be 0.7%. With so indirect a gap a real film also absorbs with a phonon's help, as silicon does, and could be far more efficient.", "Without the coupling, by the same functional and shift, absorption would reach 1 per μm at 3.78 eV, which is 1.25 eV above its band gap of 2.53 eV; the index at 589 nm would be 2.18; a film's efficiency would be 0.2%.", "The remaining notes are on the crystal's structure and ground state.", "The crystal's relaxation began in space group P2_1/m with 20 atoms in the primitive cell, and ended within 0.03 Å of the higher symmetry of space group P4/nmm.", "Without spin–orbit coupling, a wide gap in r²SCAN of an oxide of Bi is typically within about 10% of the measured edge of absorption."]}, "run_times": {"this_property": ["r²SCAN single point (20 atoms, 36 k-points): 19 s on 4 vCPUs (Intel Xeon).", "r²SCAN single point (20 atoms, 108 k-points): 18 s on 16 vCPUs (Intel Xeon).", "HSE06 single point with band energies (20 atoms, 36 k-points, bands at 7 k-points): 33 s on 32 vCPUs (Intel Xeon).", "r²SCAN+SOC single point with band energies (20 atoms, 36 k-points, with a search for the band edges over many further k-points): 23 min on 16 vCPUs (Intel Xeon).", "r²SCAN+SOC single point with independent-particle optics (20 atoms, 96 k-points, 768-point k-mesh for the optics, 150 empty bands): 41 min on 32 vCPUs (Intel Xeon).", "r²SCAN single point with independent-particle optics (20 atoms, 96 k-points, 768-point k-mesh for the optics, 75 empty bands): 4.2 min on 16 vCPUs (Intel Xeon).", "r²SCAN single point with independent-particle optics (20 atoms, 60 k-points, 75 empty bands, k·p interpolation between the k-points): 23 min on 4 vCPUs (Intel Xeon).", "Together these used 31 vCPU-hours."]}}